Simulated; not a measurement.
{"formula": "LaIrC2", "space_group": "Cc", "property": "relaxed structure and formation energy", "method": {"name": "r²SCAN", "program": "dft", "known_error": "On alloys and other crystals with few anions or none in our tests, it missed measured formation enthalpies by 0.05 eV per atom and volumes by 1.5% on average. Its competing phases and elements may have used one too. Put on one zero, their energies agreed within 0.13 meV per atom in nine of ten, but about one magnetic run in fifty ended in another state."}, "notes": ["A learned potential took the relaxation's first steps, and DFT finished it. No distortion of lower symmetry was looked for, except any that an order of spins or orbitals brings, so the crystal may be unstable against one.", "The values with spin–orbit coupling rest on a further run, with no atom moved. All the others leave it out.", "The hull is built from a list of measured and predicted phases of these elements, in the same method. Most of those were relaxed by a learned potential and then loosely by DFT, which in a few left the potential's cell as it was.", "In our tests the cohesive energies of 22 transition metals missed by 0.4 eV per atom on average, and a compound carries its elements' errors in proportion.", "A label such as C1 counts that element's sites, in the structure's order.", "The formation energy is relative to double hcp La, fcc Ir and graphite.", "Our list of phases has no other structure of this formula, so none was compared."], "caution": "Some of these results are doubtful; see the notes after them.", "values": {"formation_energy_eV_per_atom": -0.419, "energy_above_hull_meV_per_atom": 12, "cohesive_energy_eV_per_atom": 6.99, "band_gap_eV": 0.0, "states_at_fermi_level_per_eV_per_atom": 0.15, "unenhanced_sommerfeld_coefficient_mJ_per_K2_per_mol_of_atoms": 0.34, "density_g_per_cm3": 9.68, "volume_Å3_per_atom": 15.23, "magnetic_order": "none", "formation_energy_with_spin_orbit_eV_per_atom": -0.412, "band_gap_with_spin_orbit_eV": 0.0, "states_at_fermi_level_with_spin_orbit_per_eV_per_atom": 0.14, "dimensions_of_bonding": 3, "is_polar": true, "nearest_neighbours_Å": {"C–C": 1.37, "Ir–C": 2.05, "La–C": 2.83}, "neighbours": {"La": "8 C at 2.83 to 2.96 Å and 6 Ir at 3.15 to 3.20 Å", "Ir": "4 C at 2.05 to 2.14 Å and 6 La at 3.15 to 3.20 Å", "C1": "1 C at 1.37 Å, 2 Ir at 2.09 and 2.11 Å and 4 La at 2.86 to 2.92 Å", "C2": "1 C at 1.37 Å, 2 Ir at 2.05 and 2.14 Å and 4 La at 2.83 to 2.96 Å"}, "shortest_distances_of_other_pairs_Å": {"La–La": 3.99, "Ir–Ir": 3.99}, "lowest_mixture_of_other_formulas": [{"formula": "LaC4", "space_group": "C2/m", "share_of_atoms": 0.625, "formation_energy_eV_per_atom": -0.221, "structure_is_from": "our own calculations"}, {"formula": "LaIr2", "space_group": "Fd-3m", "share_of_atoms": 0.375, "formation_energy_eV_per_atom": -0.781, "structure_is_from": "the Materials Project"}], "energy_above_that_mixture_meV_per_atom": 12}, "structure": {"cell": {"a": 5.648, "b": 5.667, "c": 7.794, "beta": 102.37}, "sites": [["La", "4a", 0, 0.0743, 0], ["Ir", "4a", 0.0593, 0.4229, 0.6894], ["C", "4a", 0.3364, 0.1782, 0.7725], ["C", "4a", 0.485, 0.0861, 0.9196]], "relaxed_in": "r²SCAN", "before_relaxation": {"source": "a guess, made by putting other elements into another crystal's structure, and relaxing or resizing it with learned potentials", "space_group": "Cc", "cell": {"a": 5.646, "b": 5.651, "c": 7.814, "beta": 103.17}, "sites": [["La", "4a", 0, 0.0789, 0], ["Ir", "4a", 0.0581, 0.4227, 0.692], ["C", "4a", 0.3325, 0.1803, 0.7738], ["C", "4a", 0.48, 0.0859, 0.9212]]}}, "notes_on_the_results": {"notes": ["The states at the Fermi level are averaged over about 0.1 eV. Its bands overlap so little that this average may be what gives it most of them, so they and the Sommerfeld coefficient are only rough.", "Through its 8 C, La shares faces with 4 La, edges with 2 La and 8 Ir, and corners with 8 La. Through its 4 C, Ir shares edges with 8 La, and corners with 4 Ir (Ir–C–Ir 144 to 145°).", "The relaxed crystal is itself among the listed phases, one built by analogy with a form of LaCoC₂.", "No lower state came from starting with parallel spins.", "It has no gap, as the valence and conduction bands overlap, by at least 0.17 eV.", "With spin–orbit coupling it has no gap, as the valence and conduction bands overlap by at least 0.22 eV. Without it there is none, as they overlap by at least 0.17 eV. The two overlaps come from different k-points, so a change in them needn't all be the coupling's.", "Its bands, in r²SCAN, touch or overlap only slightly, and that functional can close a real gap."]}, "run_times": {"relaxation_and_ground_state": ["The learned potential PET-MAD, first guess at the structure, which DFT may not use (8 atoms): 10 s on 4 vCPUs (Intel Xeon).", "r²SCAN single point, 4 runs (8 atoms): from 13 s (72 k-points, spin-polarised) to 26 s (288 k-points, spin-polarised, light settings) on 4 vCPUs (AMD EPYC), summing to 77 s.", "r²SCAN single point (8 atoms, 720 k-points): 21 s on 16 vCPUs (AMD EPYC).", "r²SCAN relaxation (8 atoms, 324 k-points, 7 steps): 17 s on 16 vCPUs (AMD EPYC).", "r²SCAN single point with band energies, 2 runs (8 atoms, 392 k-points): 20 s (bands at 501 k-points) and 41 s (bands at 1,667 k-points) on 16 vCPUs (AMD EPYC).", "r²SCAN single point with band energies, 2 runs (8 atoms, 392 k-points, bands at 30 k-points): 22 to 23 s each on 4 vCPUs (AMD EPYC).", "r²SCAN single point with density of states (8 atoms, 147 k-points, 1,176-point k-mesh for the density of states): 5 s on 16 vCPUs (AMD EPYC).", "r²SCAN+SOC single point with density of states (8 atoms, 147 k-points, 1,176-point k-mesh for the density of states): 29 s on 16 vCPUs (AMD EPYC).", "r²SCAN+SOC single point with band energies (8 atoms, 147 k-points, bands at 13 k-points): 18 s on 16 vCPUs (AMD EPYC).", "Together these used 49 vCPU-minutes."]}}